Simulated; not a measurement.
{"formula": "Mg5In6", "space_group": "C2/m", "property": "orbital make-up of the electronic states", "method": {"name": "r²SCAN, with Löwdin's projections of the states", "program": "our DFT code", "known_error": "In our tests on 61 crystals, our DFT code and VASP agreed within 0.05 eV on a centre and 1 point on a share nine times in ten, but another choice of orbitals often changes a share by 10 to 60% of itself, and typically moves a centre by 0.1 eV, or by 0.3 for an early metal's d and 0.7 for a metal's p."}, "notes": ["Our DFT code projects the states on free atoms' orbitals, made orthogonal by Löwdin's method, and our own script averages over energy, so counts and shares are approximate.", "A shell's centre is the mean energy of the middle 80% of its filled states, over all its element's atoms, and its marks are the means around their 10% and 90% points. Its count includes its share of the bonds, so a formally empty shell has one too.", "Energies are from the Fermi level, and states are counted down to −17 eV. A shell may have gaps between its marks, so its centre is a mean and needn't be a level. Weight in a distant band can pull a mark far out, and the centre too.", "Densities of states are of both spins, and are converged to about 5%, except beside narrow peaks and in dips. Those at the Fermi level are averaged over about 0.1 eV, so beside a steep edge they take in its tail.", "The rest of the states lies in shells that aren't named, such as most elements' outer s, or in no orbital, as between the atoms. Most metals' empty p shells aren't projected on, so their neighbours' counts and shares take in part of that weight.", "These states are calculated without spin–orbit coupling, which would split In 5p."], "structure": {"cell": {"a": 8.624, "b": 11.879, "c": 5.532, "beta": 112.22}, "sites": [["Mg", "2a", 0, 0, 0], ["Mg", "4g", 0, 0.2773, 0], ["Mg", "4h", 0, 0.1361, 0.5], ["In", "4i", 0.3065, 0, 0.8449], ["In", "8j", 0.1931, 0.3613, 0.6496]], "relaxed_in": "r²SCAN", "starting_structure": "a calculated one from the Alexandria database"}, "values": {"filled_shells": {"In 5s": {"electrons_per_atom": 1.4, "centre_eV": -5.21, "lower_mark_eV": -8.3, "upper_mark_eV": -1.3}, "In 5p": {"electrons_per_atom": 2.5, "centre_eV": -2.99, "lower_mark_eV": -6.9, "upper_mark_eV": -0.6}}, "states_at_the_fermi_level_per_eV_per_atom": 0.4, "mean_states_per_eV_per_atom_in_ranges_from_the_fermi_level": {"−1.5 to 0 eV": 0.39, "−0.3 to 0 eV": 0.36, "0 to 0.3 eV": 0.4, "0 to 1.5 eV": 0.41}, "shares_at_the_fermi_level_percent": {"In 5p": 63, "In 5s": 15, "the rest": 21}, "states_at_the_fermi_level_per_eV_per_atom_of_its_element": {"In 5s": 0.11, "In 5p": 0.46}}, "ground_state": {"method": "r²SCAN", "program": "our DFT code", "energy_above_hull_meV_per_atom": 55, "magnetic_order": "none"}, "notes_on_the_results": {"notes": ["Within 1.5 eV of the Fermi level the density of states, per eV and atom and averaged over about 0.1 eV, is highest (0.46) at +1.15 eV. Within 1.5 eV of the Fermi level it is lowest (0.34) at −0.30 eV.", "The remaining notes are on the crystal's structure and ground state.", "Another structure of this formula, one from Alexandria in space group C2/m too but with its atoms arranged differently, lies 33 meV per atom below the crystal."]}, "run_times": {"this_property": ["Our DFT code, r²SCAN single point with density of states (11 atoms, 252 k-points, 1,300-point k-mesh for the density of states): 72 s on 16 vCPUs (Intel Xeon)."]}}